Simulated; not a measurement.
{"formula": "Sn2SiF8", "space_group": "C2/m", "property": "phonon spectrum", "method": {"name": "harmonic phonons by finite displacements in r²SCAN+rVV10", "program": "Our DFT code for the forces and phonopy 4.13 for the dynamical matrices, with our own scripts for the force constants, their interpolation and the sums", "known_error": "In our tests of r²SCAN, 11 of 136 crystals with a measured structure had an imaginary mode, and in 7 crystals whose lowest mode was at 20i to 73i cm⁻¹, VASP's lay within 9 cm⁻¹ of it. Those tests had phonopy's usual interpolation, and not this one, which hasn't been tested against measurement. It's least sure for the softest sound waves, which it can make too stiff or too soft, above all in layers, chains or molecules."}, "notes": ["The force constants are from frozen waves at 6 distinct wavevectors, on a superlattice that is at least 10 Å across.", "The LO–TO splitting is from Born charges and ε∞ found by perturbation theory in our DFT code with r²SCAN.", "The optical frequencies at Γ are without the shift of the longitudinal modes.", "The zone's boundary is listed only where a wave doubles the cell.", "A negative frequency is an imaginary one.", "Wavevectors q are in the reciprocal axes of the conventional cell.", "The values leave out spin–orbit coupling.", "The remaining notes are on the crystal's structure and ground state.", "The gap of a halide in r²SCAN+rVV10 is typically 25 to 35% too narrow, by our tests."], "caution": "Some of these results are doubtful; see the notes after them.", "structure": {"cell": {"a": 9.363, "b": 6.965, "c": 5.282, "beta": 105.7}, "sites": [["Sn", "4i", 0.3515, 0, 0.7142], ["Si", "2a", 0, 0, 0], ["F", "4i", 0.1092, 0, 0.7936], ["F", "4i", 0.402, 0, 0.1254], ["F", "8j", 0.1086, 0.1716, 0.1867]], "relaxed_in": "r²SCAN+rVV10", "starting_structure": "a calculated one from the Alexandria database"}, "values": {"has_imaginary_modes": true, "most_imaginary_frequency_cm-1": -41, "most_imaginary_at": "q = (0, 0, 1/2)", "highest_frequency_cm-1": 802, "optical_frequencies_at_gamma_cm-1": [-38, 76, 91, 109, 112, 119, 123, 144, 167, 170, 172, 248, 264, 264, 277, 284, 361, 372, 377, 384, 394, 409, 457, 458, 460, 494, 661, 669, 678, 712], "highest_longitudinal_frequency_at_gamma_cm-1": 802, "frequencies_at_zone_boundary_cm-1": {"q = (0, 0, 1/2)": [-41, 19, 36, 46, 72, 79, 105, 109, 126, 133, 137, 167, 171, 184, 248, 256, 267, 282, 284, 373, 378, 386, 414, 416, 420, 455, 458, 462, 492, 654, 669, 693, 777], "q = (1, 0, 1/2)": [-33, -25, 37, 59, 82, 86, 91, 93, 108, 111, 137, 174, 176, 180, 248, 251, 265, 285, 292, 370, 378, 386, 401, 409, 410, 462, 476, 496, 504, 665, 666, 685, 729], "q = (1, 0, 0)": [-22, 19, 37, 63, 76, 84, 87, 100, 106, 117, 132, 171, 173, 180, 251, 256, 269, 279, 301, 370, 370, 377, 391, 395, 419, 464, 465, 490, 492, 660, 668, 691, 751], "q = (1/2, 1/2, 1/2)": [-15, 28, 54, 62, 85, 90, 94, 101, 107, 142, 148, 163, 178, 196, 247, 265, 270, 272, 289, 370, 375, 382, 393, 410, 448, 460, 467, 493, 509, 660, 664, 691, 742], "q = (1/2, 1/2, 0)": [5, 14, 60, 62, 76, 87, 94, 109, 112, 148, 149, 163, 177, 197, 248, 263, 269, 283, 292, 358, 371, 384, 388, 391, 444, 460, 464, 490, 497, 658, 666, 693, 766]}, "dispersion_cm-1": {"(ζ, 0, 0)": {"ζ = 0": [-38, 0, 0, 0, 76, 91, 112, 117, 123, 144, 160, 167, 170, 172, 248, 264, 268, 277, 319, 372, 377, 384, 387, 394, 409, 457, 458, 460, 497, 661, 669, 698, 783], "ζ = 1/2*": [-32, 16, 31, 54, 66, 84, 104, 110, 122, 136, 139, 169, 173, 175, 249, 261, 266, 283, 310, 371, 371, 383, 387, 393, 415, 462, 462, 471, 497, 661, 669, 695, 767], "ζ = 1": [-22, 19, 37, 63, 76, 84, 87, 100, 106, 117, 132, 171, 173, 180, 251, 256, 269, 279, 301, 370, 370, 377, 391, 395, 419, 464, 465, 490, 492, 660, 668, 691, 751]}, "(0, ζ, 0)": {"ζ = 0": [-38, 0, 0, 0, 76, 91, 109, 112, 119, 144, 164, 167, 170, 224, 251, 264, 277, 283, 285, 361, 372, 377, 384, 394, 409, 457, 458, 460, 494, 669, 678, 712, 777], "ζ = 1/2*": [-20, 18, 46, 66, 81, 92, 97, 109, 109, 147, 151, 164, 171, 208, 248, 260, 271, 281, 291, 361, 370, 378, 390, 393, 451, 460, 465, 470, 494, 660, 663, 723, 748], "ζ = 1": [-22, 19, 37, 63, 76, 84, 87, 100, 106, 117, 132, 171, 173, 180, 251, 256, 269, 279, 301, 370, 370, 377, 391, 395, 419, 464, 465, 490, 492, 660, 668, 691, 751]}, "(0, 0, ζ)": {"ζ = 0": [-38, 0, 0, 0, 76, 91, 112, 113, 123, 131, 144, 167, 170, 172, 248, 264, 264, 277, 285, 372, 377, 384, 394, 409, 419, 458, 459, 460, 496, 661, 669, 692, 776], "ζ = 1/4*": [-40, 15, 27, 34, 74, 85, 107, 114, 126, 128, 142, 167, 172, 177, 248, 260, 265, 281, 283, 373, 379, 385, 403, 415, 417, 456, 459, 460, 494, 658, 669, 692, 776], "ζ = 1/2": [-41, 19, 36, 46, 72, 79, 105, 109, 126, 133, 137, 167, 171, 184, 248, 256, 267, 282, 284, 373, 378, 386, 414, 416, 420, 455, 458, 462, 492, 654, 669, 693, 777]}}, "density_of_states": {"bin_width_cm-1": 50, "percent_of_modes": [5, 12, 12, 10, 3, 12, 0, 13, 5, 12, 1, 0, 0, 8, 3, 1, 0], "percent_imaginary": 3.2}, "mean_frequency_cm-1": null, "zero_point_energy_meV_per_atom": null, "vibrational_entropy_J_per_K_mol_atoms": null, "isochoric_heat_capacity_J_per_K_mol_atoms": null}, "ground_state": {"method": "r²SCAN+rVV10", "program": "our DFT code", "energy_above_hull_meV_per_atom": 25, "magnetic_order": "none"}, "notes_on_the_results": {"notes": ["For the interpolation, each force constant, apart from the dipoles' part, which is summed by Ewald's method, is shared among its pair's periodic images, with weights that fall as the seventh power of their distance, and the shares are then adjusted to meet Born and Huang's conditions of rotational invariance and zero stress. That leaves the modes at the superlattice's own wavevectors as they were calculated.", "There are imaginary modes at 5 of the 6 wavevectors that were calculated. The lowest calculated mode is 41i cm⁻¹ at q = (0, 0, 1/2). It has 100% of its kinetic energy on F. F moves furthest. So the crystal would distort at 0 K, unless zero-point motion prevents it. Heat can make such a structure stable, which harmonic phonons can't show.", "The sums over the modes don't count as values, since they need every mode to be real. With every imaginary mode, which is 3.2% of all, taken as a real one of the same size, the sums over the zone give a mean frequency of 298 cm⁻¹, a zero-point energy of 55.4 meV per atom, and at 298 K an entropy of 27.0 and a heat capacity of 20.3 J/(K·mol of atoms). The lowest gap in the spectrum runs from 224 to 246 cm⁻¹.", "The dispersion's lines are in the reciprocal axes of the conventional cell, and run from Γ up to the wave that doubles the primitive cell. A point with * is interpolated, which is least sure for the lowest branches, and can make a real mode imaginary, or an imaginary one real. At ζ = 0 the longitudinal modes have their shift for that direction."]}, "run_times": {"this_property": ["Our DFT code, r²SCAN+rVV10 single point, 23 runs (11 atoms, 64 k-points): 7 to 12 s each on 4 vCPUs (AMD EPYC), summing to 3.5 min.", "Our DFT code, r²SCAN+rVV10 single point, 69 runs (22 atoms, 32 k-points): 6 to 11 s each on 16 vCPUs (AMD EPYC), summing to 9.7 min.", "Our DFT code, r²SCAN DFPT permittivity and Born charges with their ground state (11 atoms, 60 k-points, further k-points of its own for the field's response): 10 s on 16 vCPUs (AMD EPYC).", "phonopy, phonon spectrum and thermal properties from given force constants (11 atoms): 4 s on 4 vCPUs (AMD EPYC).", "phonopy, phonon spectrum and thermal properties from given force constants (11 atoms): 20 s on 1 vCPU (Intel Xeon).", "phonopy, phonon density of states from given force constants (11 atoms): 7 s on 1 vCPU (Intel Xeon).", "phonopy, phonon dispersion from given force constants (11 atoms): 1 s on 1 vCPU (Intel Xeon).", "Together these used 2.9 vCPU-hours."]}}